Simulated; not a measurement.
{"material": "amorphous La₀.₇Zn₀.₃O₁.₁₆N₀.₁₃ on GaN", "family": "amorphous insulators on GaN and silicon carbide", "design": {"channel": "GaN", "host": "La", "guest": "Zn", "share": 0.3, "nitrogen": 0.1}, "what": "one cell of amorphous La₀.₇Zn₀.₃O₁.₁₆N₀.₁₃", "formula": "La30Zn13N6O49", "method": "Quenched from the melt with the learned potential PET-MAD, which also gave the vibrations, and relaxed with its cell in r²SCAN (our DFT code). The gap with vibrations is from one snapshot, so its difference from the gap at rest is noisy. A gap is at Γ. It passes over one filled level for every 20 anions, and up to as many empty ones that are spread over fewer than ten atoms. The optical permittivity is from r²SCAN in VASP.", "check_against_measurements": {"summary": "Barriers for holes were compared with 18 photoemission values from three groups, mostly of simple oxides on GaN. A change of insulator within one group's values was 0.63 eV off, against 1.03 eV for predicting no change, but among the metal oxides alone it was hardly better than predicting no change. Barriers for electrons failed the same check (1.6 eV off, no better than no change), and oxynitrides, the interface's own dipole and the other properties are unchecked.", "properties": {"barrier for holes": {"bar": "missed, with an error in a change of 0.63 eV, where 0.5 was allowed and predicting no change gives 1.03", "least_change_taken_as_resolved": "0.65 eV"}}, "failed": {"barrier for electrons": "an error in a change of 1.63 eV, against a bar of 0.50 and 1.60 for predicting no change"}}, "known_limit": "Against 12 measured cases on GaN and SiC, ten of this method's conduction edges were within about 0.8 eV, as often high as low. MgO's was about 3 eV too low, and that of an oxide of Al and Ti 1.5 eV too high. So a change in the barrier for electrons between insulators was no better than predicting none.", "caveats": ["By our own rule, a cell is partly crystallised if its cations' strongest Bragg peak is over half a perfect crystal's. Glassy ones have 0.15 to 0.4 of it, and some lie between.", "The hybrid's gaps of these glasses can miss those of real films by about 2 eV either way. Silica's is 9.9 eV against a measured 8.9 (Afanas'ev and Stesmans, 2000), and MgO's barriers on GaN are 2.3 eV for holes and 0.1 for electrons, against a measured 1.2 and 2.8 (Supardan and colleagues, 2019)."], "quench_ps": 14.7, "partly_crystallised": false, "density_g_cm3": 5.998, "optical_permittivity_zz": 4.545, "gap_ev": {"r2scan": 2.448, "hse06": 3.247, "dielectric_dependent_pbe0": 3.749, "dielectric_dependent_pbe0_with_vibrations": 3.615}, "cations": {"La": {"anions_around": 6.2, "median_bond_angstrom": 2.477}, "Zn": {"anions_around": 3.308, "median_bond_angstrom": 1.949}}, "largest_force_left_ev_angstrom": 0.033, "structure_from_learned_potential": {"lattice_angstrom": [[11.731, 0.0, 0.0], [0.0, 11.731, 0.0], [0.0, 0.0, 11.731]], "sites_fractional": [["O", 0.0648, 0.5386, 0.2376], ["O", 0.7998, 0.0598, 0.8258], ["O", 0.3268, 0.8477, 0.1739], ["O", 0.1538, 0.8064, 0.8422], ["La", 0.775, 0.9511, 0.0158], ["Zn", 0.4308, 0.2309, 0.2212], ["O", 0.7271, 0.501, 0.2255], ["La", 0.4243, 0.0987, 0.8408], ["La", 0.4193, 0.963, 0.5732], ["O", 0.8467, 0.6765, 0.3525], ["O", 0.9043, 0.3398, 0.196], ["La", 0.7594, 0.6877, 0.5355], ["O", 0.9066, 0.7741, 0.6538], ["O", 0.5665, 0.1223, 0.5103], ["O", 0.4222, 0.4747, 0.7989], ["La", 0.1753, 0.6033, 0.9558], ["Zn", 0.2308, 0.2028, 0.0702], ["O", 0.3108, 0.0984, 0.4664], ["La", 0.9483, 0.4359, 0.7429], ["Zn", 0.2446, 0.896, 0.7469], ["O", 0.6249, 0.634, 0.9925], ["O", 0.0817, 0.2743, 0.7606], ["La", 0.3959, 0.7314, 0.3597], ["N", 0.1577, 0.2889, 0.1923], ["La", 0.6882, 0.2731, 0.5778], ["La", 0.4628, 0.5905, 0.6238], ["La", 0.9814, 0.1256, 0.1818], ["O", 0.8092, 0.2958, 0.7347], ["La", 0.6815, 0.6917, 0.2003], ["O", 0.095, 0.7352, 0.0575], ["O", 0.7485, 0.8223, 0.8656], ["Zn", 0.4364, 0.2018, 0.453], ["Zn", 0.0155, 0.6443, 0.6012], ["La", 0.9516, 0.9626, 0.4686], ["La", 0.7308, 0.9302, 0.7045], ["La", 0.8954, 0.4691, 0.3568], ["Zn", 0.1754, 0.6625, 0.4778], ["N", 0.2765, 0.0439, 0.7053], ["La", 0.2394, 0.9829, 0.3139], ["O", 0.3778, 0.9337, 0.9459], ["O", 0.5717, 0.1341, 0.2403], ["La", 0.4905, 0.4851, 0.0135], ["La", 0.1613, 0.1693, 0.5909], ["La", 0.8339, 0.5115, 0.0368], ["La", 0.2369, 0.3691, 0.8341], ["O", 0.3868, 0.3257, 0.363], ["O", 0.8444, 0.5772, 0.8475], ["O", 0.5734, 0.6469, 0.4473], ["O", 0.5941, 0.0599, 0.9723], ["O", 0.2828, 0.4689, 0.0498], ["O", 0.366, 0.6742, 0.9586], ["N", 0.3513, 0.7678, 0.6787], ["O", 0.548, 0.4117, 0.5647], ["O", 0.1883, 0.8029, 0.3887], ["O", 0.0841, 0.0995, 0.3922], ["La", 0.9546, 0.7573, 0.8481], ["La", 0.9919, 0.1031, 0.8333], ["O", 0.1048, 0.1093, 0.007], ["O", 0.8227, 0.1432, 0.0606], ["La", 0.4818, 0.9842, 0.12], ["O", 0.6527, 0.8893, 0.1783], ["N", 0.3106, 0.5642, 0.4545], ["O", 0.0237, 0.4503, 0.9716], ["Zn", 0.461, 0.3473, 0.6972], ["Zn", 0.1343, 0.252, 0.3456], ["Zn", 0.7018, 0.6575, 0.848], ["O", 0.9659, 0.931, 0.9391], ["O", 0.3272, 0.2399, 0.94], ["Zn", 0.3853, 0.7102, 0.1118], ["O", 0.9844, 0.0518, 0.6312], ["O", 0.7268, 0.3454, 0.3964], ["O", 0.3042, 0.3209, 0.6442], ["O", 0.7561, 0.8974, 0.5056], ["O", 0.8888, 0.5283, 0.5639], ["O", 0.5591, 0.2301, 0.7495], ["O", 0.8522, 0.7078, 0.1001], ["La", 0.7013, 0.221, 0.8889], ["La", 0.7093, 0.2783, 0.1877], ["O", 0.6199, 0.6877, 0.7056], ["O", 0.5377, 0.9488, 0.732], ["Zn", 0.0484, 0.3897, 0.1217], ["N", 0.4615, 0.6079, 0.2117], ["La", 0.1724, 0.9166, 0.0189], ["O", 0.5136, 0.3618, 0.1709], ["La", 0.5518, 0.4617, 0.3526], ["La", 0.4797, 0.7888, 0.8493], ["Zn", 0.2587, 0.4221, 0.5177], ["La", 0.2618, 0.4623, 0.2464], ["N", 0.1031, 0.5763, 0.7482], ["O", 0.3321, 0.1067, 0.1729], ["O", 0.8458, 0.0576, 0.3281], ["O", 0.6909, 0.3785, 0.0056], ["La", 0.6557, 0.9999, 0.3601], ["O", 0.1192, 0.3456, 0.4726], ["O", 0.4612, 0.916, 0.3789], ["Zn", 0.2183, 0.6798, 0.7067], ["La", 0.0107, 0.7375, 0.2305], ["O", 0.0691, 0.9397, 0.2001]]}, "structure_after_r2scan": {"lattice_angstrom": [[11.573, -0.003, 0.089], [-0.003, 12.055, 0.119], [0.089, 0.119, 11.68]], "sites_fractional": [["O", 0.0826, 0.5778, 0.2916], ["O", 0.8238, 0.059, 0.8348], ["O", 0.3378, 0.8396, 0.1929], ["O", 0.1118, 0.8715, 0.8365], ["La", 0.7622, 0.9705, 0.0275], ["Zn", 0.4363, 0.2274, 0.2301], ["O", 0.7132, 0.5058, 0.2207], ["La", 0.4295, 0.1017, 0.8436], ["La", 0.4301, 0.9755, 0.5814], ["O", 0.8335, 0.683, 0.3392], ["O", 0.9074, 0.3856, 0.1749], ["La", 0.7541, 0.6978, 0.5295], ["O", 0.8966, 0.79, 0.6567], ["O", 0.5674, 0.1272, 0.5076], ["O", 0.4131, 0.4719, 0.8048], ["La", 0.1925, 0.6036, 0.9208], ["Zn", 0.241, 0.1907, 0.0794], ["O", 0.3131, 0.1011, 0.4672], ["La", 0.9556, 0.4337, 0.7334], ["Zn", 0.2414, 0.8883, 0.7335], ["O", 0.6141, 0.6283, 0.9837], ["O", 0.0764, 0.2569, 0.7626], ["La", 0.4042, 0.7264, 0.3724], ["N", 0.1529, 0.2881, 0.1806], ["La", 0.6841, 0.2768, 0.5735], ["La", 0.4699, 0.5862, 0.6377], ["La", 0.9948, 0.0842, 0.1693], ["O", 0.8052, 0.316, 0.7209], ["La", 0.6754, 0.6892, 0.1847], ["O", 0.0926, 0.7176, 0.0378], ["O", 0.739, 0.8261, 0.8793], ["Zn", 0.4337, 0.2085, 0.4564], ["Zn", 0.9911, 0.6641, 0.6425], ["La", 0.9609, 0.9401, 0.4722], ["La", 0.7488, 0.9347, 0.7104], ["La", 0.8899, 0.4854, 0.351], ["Zn", 0.1481, 0.6471, 0.426], ["N", 0.2753, 0.0442, 0.7104], ["La", 0.245, 0.9725, 0.3311], ["O", 0.3948, 0.9403, 0.9551], ["O", 0.5818, 0.134, 0.2418], ["La", 0.494, 0.4684, 0.0087], ["La", 0.1601, 0.1689, 0.5862], ["La", 0.8348, 0.5065, 0.0262], ["La", 0.2277, 0.347, 0.8473], ["O", 0.3829, 0.3302, 0.3642], ["O", 0.8544, 0.5843, 0.839], ["O", 0.569, 0.6413, 0.4493], ["O", 0.5952, 0.0816, 0.9749], ["O", 0.2814, 0.4753, 0.0413], ["O", 0.3447, 0.7146, 0.9652], ["N", 0.3531, 0.7722, 0.6814], ["O", 0.5416, 0.4138, 0.5655], ["O", 0.1131, 0.8042, 0.4156], ["O", 0.0821, 0.0935, 0.3775], ["La", 0.9438, 0.7686, 0.8941], ["La", 0.0289, 0.0656, 0.83], ["O", 0.1354, 0.088, 0.0025], ["O", 0.8269, 0.156, 0.0723], ["La", 0.4795, 0.9911, 0.1271], ["O", 0.6388, 0.8836, 0.1818], ["N", 0.2876, 0.5816, 0.4937], ["O", 0.0361, 0.4367, 0.9412], ["Zn", 0.4554, 0.346, 0.7003], ["Zn", 0.1236, 0.2458, 0.3359], ["Zn", 0.7081, 0.6601, 0.845], ["O", 0.9521, 0.9298, 0.0108], ["O", 0.3421, 0.2417, 0.9534], ["Zn", 0.3803, 0.6991, 0.1194], ["O", 0.9904, 0.0448, 0.6237], ["O", 0.7363, 0.3464, 0.3916], ["O", 0.2975, 0.3215, 0.6483], ["O", 0.7487, 0.9001, 0.5104], ["O", 0.8946, 0.5513, 0.5562], ["O", 0.5613, 0.2354, 0.7528], ["O", 0.8514, 0.6949, 0.084], ["La", 0.7192, 0.2224, 0.8822], ["La", 0.7146, 0.2822, 0.185], ["O", 0.6225, 0.6892, 0.7054], ["O", 0.5494, 0.9543, 0.7403], ["Zn", 0.0463, 0.36, 0.0848], ["N", 0.4437, 0.5958, 0.2239], ["La", 0.2003, 0.8941, 0.0214], ["O", 0.5141, 0.3556, 0.1698], ["La", 0.5504, 0.4604, 0.3505], ["La", 0.4899, 0.7968, 0.85], ["Zn", 0.248, 0.4261, 0.5253], ["La", 0.2538, 0.4571, 0.2377], ["N", 0.1088, 0.5921, 0.7272], ["O", 0.3312, 0.1052, 0.1971], ["O", 0.8588, 0.9933, 0.2969], ["O", 0.6916, 0.3757, 0.998], ["La", 0.6615, 0.9926, 0.3576], ["O", 0.1203, 0.3423, 0.4618], ["O", 0.4604, 0.9095, 0.3932], ["Zn", 0.229, 0.6702, 0.6443], ["La", 0.9973, 0.7531, 0.2171], ["O", 0.1034, 0.924, 0.1987]]}, "run_times": ["r²SCAN and HSE06 on the channel's crystal in our DFT code (4 atoms): 11 s on 16 vCPUs (Intel Xeon).", "melt, quench and vibrations of the glass with PET-MAD, 6 runs (98 atoms): 1,803 to 2,011 s each on 4 vCPUs (AMD EPYC).", "r²SCAN relaxation of the glass in our DFT code, 6 runs (98 atoms): 229 to 930 s each on 16 vCPUs (AMD EPYC, Intel Xeon).", "levels of the glass in our DFT code, once with HSE06 and twice with dielectric-dependent PBE0, 6 runs (98 atoms): 443 to 724 s each on 16 vCPUs (AMD EPYC, Intel Xeon).", "melt and quench of the insulator on the channel with PET-MAD, 10 runs (284 atoms): 761 to 2,189 s each on 16 vCPUs (AMD EPYC, Intel Xeon).", "r²SCAN relaxation of the stack in our DFT code, 10 runs (374 atoms): 537 to 1,206 s each on 16 vCPUs (AMD EPYC, Intel Xeon)."]}